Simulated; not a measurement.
{"formula": "RbMgInAs2", "space_group": "C2/m", "property": "relaxed structure and formation energy", "method": {"name": "r²SCAN+rVV10", "program": "dft"}, "notes": ["A learned potential took the relaxation's first steps, and DFT finished it. No distortion of lower symmetry was looked for, except any that an order of spins or orbitals brings, so the crystal may be unstable against one.", "The hull is built from a list of measured and predicted phases of these elements, in the same method. Most of those were relaxed by a learned potential and then loosely by DFT, which in a few left the potential's cell as it was.", "A label such as As1 counts that element's sites, in the structure's order.", "The formation energy is relative to bcc Rb, hcp Mg, fcc In and grey As.", "Our list of phases has no other structure of this formula, so none was compared."], "caution": "Some of these results are doubtful; see the notes after them.", "structure": {"cell": {"a": 13.965, "b": 4.396, "c": 10.025, "beta": 98.25}, "sites": [["Rb", "4i", 0.1508, 0, 0.1585], ["Mg", "4i", 0.1815, 0, 0.5687], ["In", "4i", 0.4478, 0, 0.3155], ["As", "4i", 0.1249, 0, 0.8111], ["As", "4i", 0.3709, 0, 0.5645]], "relaxed_in": "r²SCAN+rVV10", "before_relaxation": {"source": "a calculated one from the Alexandria database", "space_group": "C2/m", "cell": {"a": 14.214, "b": 4.462, "c": 10.166, "beta": 98.25}, "sites": [["Rb", "4i", 0.151, 0, 0.1595], ["Mg", "4i", 0.1812, 0, 0.5689], ["In", "4i", 0.4478, 0, 0.3165], ["As", "4i", 0.1248, 0, 0.8104], ["As", "4i", 0.3706, 0, 0.5642]]}}, "values": {"formation_energy_eV_per_atom": -0.634, "energy_above_hull_meV_per_atom": 12, "cohesive_energy_eV_per_atom": 2.92, "band_gap_eV": 0.98, "gap_is_direct": true, "least_direct_gap_eV": 0.98, "density_g_per_cm3": 4.08, "volume_Å3_per_atom": 30.45, "magnetic_order": "none", "dimensions_of_bonding": 3, "is_polar": false, "nearest_neighbours_Å": {"Mg–As": 2.62, "In–As": 2.64, "Rb–As": 3.45}, "neighbours": {"Rb": "6 As at 3.45 to 3.91 Å [distorted RbAs₆ trigonal prism]", "Mg": "4 As (2 at 2.62, 1 at 2.65 and 1 at 2.66 Å) and 2 In at 3.17 Å [MgAs₄ tetrahedron, angles 101 to 116°]", "In": "4 As (1 at 2.64, 2 at 2.67 and 1 at 2.86 Å) and 2 Mg at 3.17 Å [InAs₄, with angles of 93, 105, 111 and 119°]", "As1": "1 Mg at 2.66 Å, 2 In at 2.67 Å and 4 Rb (1 at 3.45, 2 at 3.80 and 1 at 3.91 Å)", "As2": "3 Mg (2 at 2.62 and 1 at 2.65 Å), 2 In at 2.64 and 2.86 Å and 2 Rb at 3.59 Å"}, "shortest_distances_of_other_pairs_Å": {"Mg–Mg": 3.34, "In–In": 3.78, "Rb–Mg": 3.99}, "lowest_mixture_of_other_formulas": [{"formula": "RbMgAs", "space_group": "P4/nmm", "share_of_atoms": 0.6, "formation_energy_eV_per_atom": -0.837, "structure_is_by_analogy": true}, {"formula": "InAs", "space_group": "F-43m", "share_of_atoms": 0.4, "formation_energy_eV_per_atom": -0.36, "structure_is_from": "the Materials Project"}], "energy_above_that_mixture_meV_per_atom": 12}, "notes_on_the_results": {"notes": ["Through its 4 As, Mg shares edges with 2 Mg and 2 In, and corners with 2 Mg (Mg–As–Mg 114°) and 4 In. Through its 4 As, In shares edges with 2 Mg and 1 In, and corners with 4 Mg and 2 In (In–As–In 111°). That count leaves out Rb.", "No moments survive from a start with parallel spins.", "The band gap is direct, at Γ. The valence bands are as high at the zone-boundary point k = (0, 0, 0.5), to within 0.01 eV. Here k is in the reciprocal axes of the conventional cell.", "At its size, the gap in r²SCAN+rVV10 is typically 20 to 40% too narrow, by our tests, and can be under half the real one."], "on_the_method": {"known_error": "On compounds with a large volume per atom in our tests, it missed measured formation enthalpies by 0.06 eV per atom and volumes by 1.7% on average. Its competing phases and elements may have used any of our builds. Put on one zero, their energies agreed within 0.13 meV per atom in nine of ten, but about one magnetic run in fifty ended in another state."}}, "run_times": {"relaxation_and_ground_state": ["The learned potential PET-MAD, first guess at the structure, which DFT may not use (10 atoms): 10 s on 4 vCPUs (Intel Xeon).", "r²SCAN+rVV10 single point (10 atoms, 30 k-points, spin-polarised): 29 s on 4 vCPUs (Intel Xeon).", "r²SCAN+rVV10 single point (10 atoms, 144 k-points): 6 s on 16 vCPUs (Intel Xeon).", "r²SCAN+rVV10 relaxation (10 atoms, 60 k-points, 5 steps): 9 s on 16 vCPUs (Intel Xeon).", "r²SCAN+rVV10 single point with band energies, 3 runs (10 atoms, 96 k-points): from 7 s (bands at 15 k-points) to 11 s (bands at 19 k-points) on 16 vCPUs, summing to 26 s.", "Together these used 14 vCPU-minutes."]}}